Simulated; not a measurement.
{"guest": "Ti", "face": "RuAl(100)", "about": "Ti in place of Ru, from the face inwards. That bears on whether it gathers at the face of a growing film of RuAl, or is buried in it. The face was cut from the crystal with a = 2.99 Å, with Al outermost.", "method": "Plane-wave PAW DFT in VASP 6.6.1, with its usual datasets at 450 eV. rev-vdW-DF2 made the structures, from the proposals of the learned potential PET-MAD. RPBE, BEEF-vdW and r²SCAN+rVV10 are single points on those, with all lengths scaled to each one's own lattice. The face is an ideal one, in a small cell with no other defect, and energies are electronic unless they say otherwise. The slab is Al40Ru32, 11.8 Å thick with its lowest 24 atoms held, in a cell of 0.72 nm² by 25.5 Å. Its k-mesh is 3×3 for structures and 4×4 shifted for energies, which are extrapolated from a Gaussian smearing of 0.2 eV, and have a dipole correction. The slab's runs have no spin, and each state was tested for a magnet from one start in rev-vdW-DF2. Against rev-vdW-DF2's, lengths are +1.0% in RPBE, +0.6% in BEEF-vdW, -0.4% in r²SCAN+rVV10. The guest is counted from solid Ti, and the atom that it replaces from solid Ru, which needn't be in equilibrium with this compound.", "search": "One Ru atom was replaced in each of 2 of its planes. At each site, PET-MAD relaxed 32 starts up to 1.5 Å off the site, and DFT the lowest one or two that stayed within 2.4 Å of it and left the other atoms on theirs. Any structure in which whole planes of the film had slid was set aside, even if lower, since these values are for the unfaulted film. The guest may be lower between the atoms, on top of the face, or where a neighbour has filled the site, none of which is sought here, and nor is any barrier.", "known_errors": ["Our check against measurements, mostly quoted ones, had only lone atoms in pure metals, with no halogen and only two on a lattice site. It added the interstitials' zero-point energies. For the deepest H's energy against the enthalpy of solution in the bulk, in 14 cases (H), rev-vdW-DF2 was off by a mean 0.11 eV (24% of their mean size), and by 21% in the changes between them, which met our mark. The first figure is 42% in RPBE, 52% in BEEF-vdW and 23% in r²SCAN+rVV10. For the face's state against the deepest, beside the enthalpy of segregation, in 15 cases (C, S, Si and H), rev-vdW-DF2 was off by a mean 0.29 eV (23% of their mean size), and by 56% in the changes between them, which missed our mark. The first figure is 25% in RPBE, 25% in BEEF-vdW and 30% in r²SCAN+rVV10. Those on a lattice site were off by 0.70 eV (50%) and 0.75 eV (79%), against measurements that we had marked beforehand as weak.", "In random samples, the differences between a case's states and tops moved by a mean 0.01 eV (1% of their mean size) and at most 0.10 eV, in 174 cases, with two more k-points each way in rev-vdW-DF2. Lone atoms' formation energies then moved by a mean 0.01 eV (1% of their mean size) and at most 0.14 eV, in 171 cases. The Bader charges' grid wasn't tested.", "Our DFT code, a second code with its own datasets, differed on the energies between states and tops by a mean 0.02 eV (1% of their mean size) and at most 0.14 eV, in 122 cases, and in r²SCAN+rVV10 by a mean 0.02 eV (1% of their mean size) and at most 0.15 eV, in 122 cases. It didn't repeat the formation energies.", "On lattice sites, a larger slab moved those differences in rev-vdW-DF2 by a mean 0.11 eV (13% of their mean size) and at most 0.53 eV, in 18 cases, and the formation energies by a mean 0.09 eV (5% of their mean size) and at most 0.59 eV, in 20 cases.", "Between the atoms, a larger slab moved those differences in rev-vdW-DF2 by a mean 0.08 eV (4% of their mean size) and at most 0.37 eV, in 9 cases, and the formation energies by a mean 0.05 eV (4% of their mean size) and at most 0.20 eV, in 9 cases.", "With three times the starts, on the same potential, 1 of 119 states and 1 of 15 tops were new or over 0.05 eV lower."], "sites": [{"site_under_the_outermost_atoms_Å": 1.3, "the_guest_lies": "in the site", "formation_energy_eV": {"rev-vdW-DF2": 0.59, "RPBE": 0.66, "BEEF-vdW": 0.71, "r²SCAN+rVV10": 0.71, "range": "0.12 eV, 18% of their mean size", "signs": "agree"}, "energy_over_that_at_4.3_Å_eV": {"rev-vdW-DF2": 0.72, "RPBE": 0.75, "BEEF-vdW": 0.76, "r²SCAN+rVV10": 0.87, "range": "0.15 eV, 19% of their mean size", "signs": "agree"}, "in_rev-vdW-DF2": {"move_off_the_site_Å": 0.23, "height_over_the_clean_face's_outermost_atoms_Å": -1.49, "nearest_neighbours_Å": {"Ru": [2.55, 2.91, 2.91, 2.91, 2.91], "Al": [2.67, 2.67, 2.67, 2.67, 2.69, 2.69, 2.69, 2.69]}, "bader_charge_e": 0.99, "largest_move_of_a_film_atom_Å": 0.27, "it_and_its_neighbours_Å": "Ti 0.00 0.00 -1.49; Ru 0.00 0.00 -4.04; Al 2.28 0.00 -2.86; Al 0.00 -2.28 -2.86; Al 0.00 2.28 -2.86; Al -2.28 0.00 -2.86; Al 0.00 -2.15 0.13; Al 2.15 0.00 0.13; Al -2.15 0.00 0.13; Al 0.00 2.15 0.13; Ru 2.05 -2.05 -1.22; Ru -2.05 -2.05 -1.22; Ru 2.05 2.05 -1.22; Ru -2.05 2.05 -1.22"}}, {"site_under_the_outermost_atoms_Å": 4.3, "the_guest_lies": "in the site", "formation_energy_eV": {"rev-vdW-DF2": -0.13, "RPBE": -0.09, "BEEF-vdW": -0.05, "r²SCAN+rVV10": -0.16, "range": "0.11 eV, 102% of their mean size", "signs": "agree"}, "in_rev-vdW-DF2": {"move_off_the_site_Å": 0.06, "height_over_the_clean_face's_outermost_atoms_Å": -4.24, "nearest_neighbours_Å": {"Al": [2.72, 2.72, 2.72, 2.72, 2.73, 2.73, 2.73, 2.73], "Ru": [2.73, 2.88, 2.89, 2.89, 2.89, 2.94]}, "bader_charge_e": 1.09, "largest_move_of_a_film_atom_Å": 0.25, "it_and_its_neighbours_Å": "Ti 0.00 0.00 -4.24; Al -2.27 0.00 -2.74; Al 0.00 -2.27 -2.74; Al 2.27 0.00 -2.74; Al 0.00 2.27 -2.74; Al 0.00 -2.20 -5.85; Al -2.20 0.00 -5.85; Al 2.20 0.00 -5.85; Al 0.00 2.20 -5.85; Ru 0.00 0.00 -1.50; Ru -2.04 -2.04 -4.28; Ru 2.04 -2.04 -4.28; Ru -2.04 2.04 -4.28; Ru 2.04 2.04 -4.28; Ru 0.00 0.00 -7.18"}}], "run_times": ["rev-vdW-DF2 single points on a crystal at several volumes in VASP, 3 runs (2 atoms): 370 to 539 s each on 16 vCPUs (AMD EPYC).", "RPBE single points on a crystal at several volumes in VASP, 3 runs (2 atoms): 29 to 63 s each on 16 vCPUs (AMD EPYC).", "BEEF-vdW single points on a crystal at several volumes in VASP, 3 runs (2 atoms): 378 to 542 s each on 16 vCPUs (AMD EPYC).", "r²SCAN+rVV10 single points on a crystal at several volumes in VASP, 3 runs (2 atoms): 96 to 160 s each on 16 vCPUs (AMD EPYC).", "a search with the learned potential PET-MAD, 3 runs (72 atoms): 42 to 64 s each on 16 vCPUs (AMD EPYC, Intel Xeon).", "rev-vdW-DF2 relaxation of a slab in VASP, with the learned potential PET-MAD choosing the steps, 4 runs (72 atoms): 728 to 1,528 s each on 16 vCPUs (AMD EPYC, Intel Xeon).", "rev-vdW-DF2 single point on a slab in VASP, with Bader's charges by critic2, 3 runs (72 atoms): 734 to 876 s each on 16 vCPUs (AMD EPYC).", "RPBE, BEEF-vdW and r²SCAN+rVV10 single points on a slab in VASP, 3 runs (72 atoms): 2,074 to 4,794 s each on 16 vCPUs (AMD EPYC, Intel Xeon).", "rev-vdW-DF2 test for spin in VASP, 3 runs (72 atoms): 2,044 to 2,623 s each on 16 vCPUs (AMD EPYC)."]}